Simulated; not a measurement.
{"formula": "P2O5", "space_group": "Fdd2", "property": "effective masses", "method": {"name": "r²SCAN without spin–orbit coupling or phonons, as the bare bands' conductivity masses, averaged over each edge's carriers at 300 K", "program": "The DFT code and BoltzTraP2 26.3.1"}, "notes": ["A carrier's mass is the harmonic mean over directions.", "The distance to the next band is the least at one k-point, among the states within 0.1 eV of the edge.", "The remaining notes are on the crystal's structure and ground state.", "A real form can lie above another if it is made at high pressure or temperature. DFT can also misrank two forms, as r²SCAN puts rutile above anatase, and hcp Co above bcc.", "The gap in r²SCAN is typically 20 to 30% too narrow, by our tests."], "caution": "Some of these results are doubtful; see the notes after them.", "values": {"electron_mass_mₑ": 0.55, "electron_masses_by_direction_mₑ": {"along b": 0.46, "along a": 0.51, "along c": 0.73}, "electron_density_of_states_mass_mₑ": 0.55, "effective_density_of_conduction_states_at_300_K_per_cm3": 1e+19, "conduction_bottom_at": "Γ", "distance_to_the_next_conduction_band_eV": 1.61, "hole_mass_mₑ": 9.7, "hole_masses_by_direction_mₑ": {"along c": 5.5, "along b": 11, "along a": 26}, "hole_density_of_states_mass_mₑ": 9.2, "effective_density_of_valence_states_at_300_K_per_cm3": 7.1e+20, "valence_top_at": "Γ", "distance_to_the_next_valence_band_eV": 0.0}, "structure": {"cell": {"a": 8.136, "b": 16.367, "c": 5.321}, "sites": [["P", "16b", 0.0801, 0.0753, 0], ["O", "8a", 0, 0, 0.1431], ["O", "16b", 0.071, 0.3636, 0.4747], ["O", "16b", 0.0843, 0.3062, 0.0188]], "relaxed_in": "r²SCAN", "starting_structure": "a measured one from the Crystallography Open Database"}, "ground_state": {"method": "r²SCAN", "program": "dft", "energy_above_hull_meV_per_atom": 7, "magnetic_order": "none"}, "notes_on_the_results": {"notes": ["The remaining notes are on the crystal's structure and ground state.", "The crystal lies 7 meV per atom above another structure of this formula, a measured one (COD 2003536) in space group Pnma, whose strongest bonds, judged by their lengths, form layers."], "on_the_method": {"known_error": "We have no test on bands as narrow as its holes', whose masses depend strongly on the functional, and whose real carriers often hop as small polarons, while in our tests the electrons' masses of 12 semiconductors were 8% off HSE06's."}}, "run_times": {"this_property": ["r²SCAN single point with band energies, 2 runs (14 atoms, 48 k-points): 9 s (bands at 25 k-points) and 10 s (bands at 60 k-points) on 4 vCPUs (AMD EPYC).", "r²SCAN single point with band energies, 4 runs (14 atoms, 48 k-points): from 8 s (bands at 147 k-points) to 16 s (bands at 320 k-points) on 16 vCPUs (AMD EPYC), summing to 52 s.", "BoltzTraP2, band interpolation and Boltzmann transport (14 atoms, 8 bands, 430 irreducible k-points): 21 s on 4 vCPUs (AMD EPYC).", "Together these used 17 vCPU-minutes."]}}